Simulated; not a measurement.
{"property": "how strain changes a hop's barrier", "host": "zinc-blende GaAs", "formula": "GaAs", "defect": "an interstitial P", "symbol": "P_i", "method": "Plane-wave PAW DFT in our DFT code, in a supercell of 256 sites with one k-point away from Γ, Gaussian smearing of 0.01 eV and no symmetry, at 0 K and without vibrations, dispersion or spin–orbit coupling. The starts are the lowest form and the highest saddle of the lowest path for long-range travel that a search with elastic bands had found in r²SCAN, without strain and with an older build. r²SCAN relaxed the atoms to 0.005 eV/Å without strain, and to 0.01 at each strain of the series. The saddle, to twice those forces, came from a minimum-mode search that tested its curvature and order once but not its ends, and was mostly followed by relaxations across that mode and our own Newton steps along it. HSE06 and PBEsol each moved the atoms again, without strain. Each method has its own lattice and elastic constants, and its cutoff's middle is 450 eV in r²SCAN, 390 eV in HSE06 and 390 eV in PBEsol. Each relaxed cell was searched for lower electronic states. A strained one starts from the unstrained structure and magnetic order, so another form may come lower under strain. Dipoles come from the stress less the perfect supercell's, averaged over the defect's own symmetry. Charged formation energies have Kumagai and Oba's correction, with r²SCAN's static permittivity and its slope in the strain. Their dipoles take the band edge's own slope, in place of the program's estimated offset. A barrier is a plain difference of energies.", "known_error": "This kind missed its check against measurements. The main methods missed five measured migration volumes, all small, by 93% of their mean size on average. Only one was in a host with a gap, germanium, where r²SCAN has the right sign but over twice the size. No saddle's anisotropy was checked. A migration volume can depend on the supercell's size, mostly in oxides and Ge. In r²SCAN a larger supercell changed 13 of 77 migration volumes by over 10% and 0.5 Å³, with a median of 19% among those. Ten of them were among the 32 in oxides, and two among the five in Ge.", "definitions": "Strain and stress are positive in tension. The conventional cell's a lies along x and its b in the plane of x and y, and tensors are listed as xx, yy, zz, yz, xz and xy. The elastic dipole is minus the formation energy's slope in the strain, with the atoms' chemical potentials fixed. The relaxation volume is that energy's slope in the pressure, where 1 Å³ is 6.24 meV/GPa. It's the crystal's change of volume at a fixed number of sites. An atom's listed neighbours are only its nearest, and may leave out bonds that are over about a tenth longer. A charged defect's values depend on where its electrons go, and have the Fermi level tied to the valence band's top unless they name the conduction band. Where a strain splits either edge, dipoles and slopes take its mean. The barrier is the saddle's energy over the lowest form's, which needn't lie beside it, and leaves out the defect's formation. The migration dipole is the saddle's less the mean over the lowest form's orientations, and a positive migration volume means that pressure raises the barrier. Under biaxial strain the crystal is a film on the named plane with a free face, and under uniaxial stress a bar along the named direction with free sides, both by linear elasticity. Slopes are for the printed orientation under each equivalent plane or direction. The series takes at each sign the one that lowers the energy most, as if the defect could turn, and does so for the form and the saddle separately, so it gives the easiest copy of this hop, which needn't be enough for long-range travel. The barrier's slopes hold only while a strain splits the lowest form's orientations by less than kT.", "notes": ["Another saddle on the path lay within 0.15 eV of this one, and could become the highest under strain.", "Another form lay within 0.15 eV of the lowest, and could fall below it under strain.", "This charge needn't be the stable one at a given Fermi level.", "The series has no value for the saddle at a biaxial strain of +1% and a biaxial strain of +2%, since its run didn't finish."], "host_crystal": {"space_group": "F-43m", "a_b_c_Å": {"r²SCAN": [5.668, 5.668, 5.668], "HSE06": [5.684, 5.684, 5.684], "PBEsol": [5.659, 5.659, 5.659]}, "volume_per_atom_Å3": {"r²SCAN": 22.76, "HSE06": 22.95, "PBEsol": 22.66}, "bulk_modulus_GPa": {"r²SCAN": 72, "HSE06": 72, "PBEsol": 69}, "elastic_constants_in_r²SCAN_GPa": {"C11": 117, "C12": 50, "C44": 60}, "band_gap_eV": {"r²SCAN": 0.96, "HSE06": 1.28, "PBEsol": 0.43}, "gap_under_pressure_meV_per_GPa": {"r²SCAN": 110.7, "HSE06": 117.0, "PBEsol": 107.0}}, "lowest_form": {"charge": 1, "net_spin_μB": 0, "structure_in_r²SCAN": {"point_group_within_0.04_Å": "m", "in_words": "One P lies between the sites, with 1 Ga at 2.23 Å and 2 As at 2.33 Å. One Ga has 1 P at 2.23 Å and 2 As at 2.35 to 2.36 Å, and lies 0.90 Å from a site of Ga, which in the perfect crystal has 4 neighbours at a mean 2.45 Å. The host's other largest moves are As by 0.50 Å, As by 0.32 Å and As by 0.32 Å.", "nearest_atoms_Å": ["Ga 0.26 0.26 -1.05", "P -0.26 -0.26 1.05", "As 1.84 -1.13 1.57", "As -1.13 1.84 1.57", "As 1.84 1.84 -1.77", "As -1.27 -1.27 -2.01"]}, "Bader_charges_and_volumes_in_r²SCAN": "P -0.44 e and 21.8 Å³; Ga +0.73 e and 17.9 Å³; the perfect host's As -0.77 e and 28.9 Å³; the perfect host's Ga +0.77 e and 16.6 Å³", "elastic_dipole_eV": {"r²SCAN": [8.3, 8.3, 19.6, 1.0, 1.0, 1.5], "HSE06": [7.8, 7.8, 19.1, 1.0, 1.0, 1.6], "PBEsol": [7.5, 7.5, 17.4, 0.9, 0.9, 1.3]}, "relaxation_volume_Å3": {"r²SCAN": 26.7, "HSE06": 25.8, "PBEsol": 24.9}, "relaxation_volume_with_the_Fermi_level_at_the_conduction_band_Å3": {"r²SCAN": 44.5, "HSE06": 44.5, "PBEsol": 42.1}}, "saddle": {"charge": 1, "net_spin_μB": 0, "structure_in_r²SCAN": {"point_group_within_0.04_Å": "1", "in_words": "One P lies between the sites, with 1 As at 2.18 Å, 1 Ga at 2.31 Å and 1 Ga at 2.60 Å. One As has 1 P at 2.18 Å, 1 Ga at 2.42 Å and 1 Ga at 2.59 Å, and lies 1.06 Å from a site of As, which in the perfect crystal has 4 neighbours at a mean 2.45 Å. The host's other largest moves are Ga by 0.35 Å, Ga by 0.34 Å and Ga by 0.32 Å.", "nearest_atoms_Å": ["As -0.86 -0.01 0.67", "P 0.86 0.01 -0.67", "Ga 1.59 -2.04 -1.44", "Ga -1.68 -2.05 1.69", "Ga 1.48 1.11 1.60", "Ga -1.72 1.23 -1.44"]}, "Bader_charges_and_volumes_in_r²SCAN": "P -0.47 e and 23.4 Å³; As -0.31 e and 25.1 Å³", "elastic_dipole_eV": {"r²SCAN": [13.7, 11.5, 10.4, -1.5, -4.7, -2.5], "HSE06": [13.5, 11.0, 9.9, -1.5, -4.2, -3.3], "PBEsol": [12.0, 9.9, 9.2, -1.7, -3.6, -3.3]}, "relaxation_volume_Å3": {"r²SCAN": 26.3, "HSE06": 25.5, "PBEsol": 23.9}, "relaxation_volume_with_the_Fermi_level_at_the_conduction_band_Å3": {"r²SCAN": 44.0, "HSE06": 44.3, "PBEsol": 41.1}}, "hop": {"largest_moves_between_its_ends": "P by (-1.9, 0.6, 0.7) Å, As by (-0.7, -0.6, 1.9) Å and Ga by (0.0, -1.0, 0.1) Å", "barrier_eV": {"r²SCAN": 0.66, "HSE06": 0.72, "PBEsol": 0.53}, "migration_dipole_eV": {"r²SCAN": [1.7, -0.6, -1.7, -1.5, -4.7, -2.5], "HSE06": [1.9, -0.6, -1.7, -1.5, -4.2, -3.3], "PBEsol": [1.2, -0.9, -1.6, -1.7, -3.6, -3.3]}, "migration_volume_Å3": {"r²SCAN": -0.5, "HSE06": -0.3, "PBEsol": -1.0}, "slopes_of_the_barrier": {"meV_per_%_of_biaxial_strain": {"(0 0 1)": {"r²SCAN": -25, "HSE06": -28, "PBEsol": -18}, "(0 1 0)": {"r²SCAN": -5, "HSE06": -7, "PBEsol": -4}, "(1 0 0)": {"r²SCAN": 37, "HSE06": 39, "PBEsol": 36}}, "meV_per_%_of_strain_under_uniaxial_stress": {"[1 1 0]": {"r²SCAN": 13, "HSE06": 20, "PBEsol": 25}, "[1 -1 0]": {"r²SCAN": -38, "HSE06": -48, "PBEsol": -43}, "[1 0 -1]": {"r²SCAN": -50, "HSE06": -47, "PBEsol": -38}, "[0 1 1]": {"r²SCAN": 33, "HSE06": 34, "PBEsol": 35}, "[0 1 -1]": {"r²SCAN": 3, "HSE06": 4, "PBEsol": 1}, "[1 0 1]": {"r²SCAN": 45, "HSE06": 40, "PBEsol": 34}}}, "classical_rates_with_an_assumed_prefactor_of_1e13_per_s": {"at_400_°C": {"log10_of_hops_per_s": {"r²SCAN": 8.0, "HSE06": 7.6, "PBEsol": 9.0}, "factor_at_1_GPa_of_pressure": {"r²SCAN": 1.1, "HSE06": 1.0, "PBEsol": 1.1}, "range_of_the_methods_in_decades": 1.4}}}, "agreement_of_the_methods": "Each of the defect's volumes and slopes has 3 methods. Of the 12 that aren't close to zero, they agree on every sign, and their range is a median 15% of the largest size. A repeat with r²SCAN in VASP gave no value of the migration volume. Its run didn't finish.", "series_in_r²SCAN": {"hydrostatic_pressure": {"volume_change_%": [-1.5, 0.0, 1.5], "pressure_GPa": [1.13, 0.0, -1.05], "lowest_form": {"mean_distance_from_P_to_its_1_nearest_Ga_Å": [2.224, 2.228, 2.232]}, "saddle": {"mean_distance_from_P_to_its_1_nearest_As_Å": [2.179, 2.179, 2.179]}, "barrier_eV": [0.661, 0.664, 0.667]}, "biaxial_strain_on_(0 0 1)_unless_another_is_named": {"strain_%": [-2.0, -1.0, 0.0, 1.0, 2.0], "stress_GPa": [-2.68, -1.29, 0.0, 1.2, 2.31], "volume_change_per_unit_strain": 1.15, "lowest_form": {"plane": ["(0 0 1)", "(0 0 1)", null, "(0 1 0)", "(0 1 0)"], "mean_distance_from_P_to_its_1_nearest_Ga_Å": [2.227, 2.228, 2.228, 2.232, 2.237]}, "saddle": {"plane": ["(1 0 0)", "(1 0 0)", null, null, null], "mean_distance_from_P_to_its_1_nearest_As_Å": [2.18, 2.18, 2.179, null, null]}, "barrier_eV": [0.868, 0.767, 0.664, null, null]}, "uniaxial_stress_along_[1 1 0]_unless_another_is_named": {"strain_%": [-1.0, 0.0, 1.0], "stress_GPa": [-1.26, 0.0, 1.19], "volume_change_per_unit_strain": 0.56, "lowest_form": {"direction": ["[1 -1 0]", null, "[0 1 1]"], "mean_distance_from_P_to_its_1_nearest_Ga_Å": [2.228, 2.228, 2.23]}, "saddle": {"direction": ["[1 0 1]", null, "[1 0 -1]"], "mean_distance_from_P_to_its_1_nearest_As_Å": [2.179, 2.179, 2.179]}, "barrier_eV": [0.702, 0.664, 0.665]}}, "run_times": ["r²SCAN relaxation and search for lower states of the perfect supercell, in our DFT code (256 atoms): 281 s on 32 vCPUs (AMD EPYC).", "r²SCAN relaxation and search for lower states, in our DFT code (257 atoms): 342 s on 32 vCPUs (AMD EPYC).", "r²SCAN relaxations and searches for lower states under strain of the perfect supercell, in our DFT code, 8 runs (256 atoms): 473 to 864 s each on 32 vCPUs (AMD EPYC, Intel Xeon).", "r²SCAN relaxations and searches for lower states under strain, in our DFT code (257 atoms): 3,058 s on 32 vCPUs (AMD EPYC).", "r²SCAN saddle search and search for lower states, in our DFT code (257 atoms): 1,920 s on 32 vCPUs (AMD EPYC).", "r²SCAN saddle searches and searches for lower states under strain, in our DFT code (257 atoms): 7,622 s on 32 vCPUs (AMD EPYC).", "HSE06 relaxation and search for lower states of the perfect supercell, in our DFT code (256 atoms): 90 s on one H200.", "HSE06 relaxation and search for lower states, in our DFT code (257 atoms): 105 s on one H200.", "HSE06 saddle search and search for lower states, in our DFT code (257 atoms): 168 s on one H200.", "PBEsol relaxation and search for lower states of the perfect supercell, in our DFT code (256 atoms): 171 s on 32 vCPUs (AMD EPYC).", "PBEsol relaxation and search for lower states, in our DFT code (257 atoms): 327 s on 32 vCPUs (AMD EPYC).", "PBEsol saddle search and search for lower states, in our DFT code (257 atoms): 529 s on 32 vCPUs (AMD EPYC)."]}